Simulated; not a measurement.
{"formula": "Hf2N2Se", "space_group": "Immm", "property": "elastic stiffness", "method": {"name": "r²SCAN, from the stresses under strains of about 1% with the atoms relaxed, at 0 K", "program": "dft", "known_error": "In our tests of r²SCAN on semiconductors and insulators without moments, the bulk modulus was typically 6% from the measured one (167 crystals), and the shear modulus 4%, mostly too high (57)."}, "notes": ["The constants are the independent ones, in Voigt's notation, with x along a and y in the plane of a and b.", "The first three moduli are a polycrystal's, as Hill's means of Reuss's and Voigt's bounds, and they give the sound speeds and the Debye temperature. The hydrostatic bulk modulus is a single crystal's, in the limit of zero pressure. The minimum conductivity is Cahill's estimate of what vibrations alone would carry in the same solid fully disordered, at high temperature, and isn't the crystal's.", "An elastically stable crystal can still have unstable vibrations.", "The values leave out spin–orbit coupling.", "The remaining notes are on the crystal's structure and ground state.", "The gap in r²SCAN is typically 20 to 30% too narrow, by our tests."], "caution": "Some of these results are doubtful; see the notes after them.", "values": {"bulk_modulus_GPa": 135, "shear_modulus_GPa": 66.1, "young_modulus_GPa": 170, "poisson_ratio": 0.29, "elastically_stable": true, "elastic_constants_GPa": {"C11": 270, "C12": 96.4, "C13": 71.6, "C22": 270, "C23": 79.2, "C33": 201, "C44": 24.2, "C55": 66.5, "C66": 125}, "density_g_per_cm3": 8.82, "hydrostatic_bulk_modulus_GPa": 133, "bulk_modulus_bounds_GPa": [133, 137], "shear_modulus_bounds_GPa": [56.1, 76.0], "universal_anisotropy_index": 1.8, "bulk_over_shear_modulus": 2.05, "young_moduli_along_x_y_z_GPa": [226, 220, 170], "linear_compressibilities_along_x_y_z_per_TPa": [2.09, 1.94, 3.46], "longitudinal_sound_speed_km_per_s": 5.03, "transverse_sound_speed_km_per_s": 2.74, "mean_sound_speed_km_per_s": 3.05, "debye_temperature_K": 350, "minimum_lattice_thermal_conductivity_W_per_m_K": 0.87}, "structure": {"cell": {"a": 3.573, "b": 4.117, "c": 11.883}, "sites": [["Hf", "4i", 0, 0, 0.1776], ["N", "4j", 0.5, 0, 0.2749], ["Se", "2b", 0, 0.5, 0.5]], "relaxed_in": "r²SCAN", "starting_structure": "a calculated one from the Alexandria database"}, "ground_state": {"method": "r²SCAN", "program": "dft", "energy_above_hull_meV_per_atom": 34, "magnetic_order": "none"}, "notes_on_the_results": {"notes": ["The crystal is so anisotropic that its polycrystal's shear modulus, and what follows from that, is only a rough guide.", "The remaining notes are on the crystal's structure and ground state.", "The crystal lies 34 meV per atom above another structure of this formula, one built by analogy with a form of Zr₂N₂Se, in space group P6_3/mmc."]}, "run_times": {"this_property": ["r²SCAN relaxation in a fixed cell for the elastic constants, 6 runs (5 atoms, 240 k-points): from 21 s (4 steps) to 44 s (5 steps) on 4 vCPUs (Intel Xeon), summing to 2.6 min."]}}